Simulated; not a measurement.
{"formula": "Sb2S3", "space_group": "Pnma", "property": "point defect", "of": {"defect": "S vacancy", "site": ["S", "4c", 0.2045, 0.25, 0.3091]}, "method": {"name": "HSE06 supercell at one k-point, with the atoms relaxed from where r²SCAN+rVV10 left them after a search in PBEsol, and corrected for its size, with r²SCAN+rVV10's changes of energy in a larger supercell of 120 atoms", "program": "VASP 6.6.1, with our DFT code for the band gap and the permittivities, and pydefect 0.10.1 for the correction", "known_error": "Seven anion vacancies' levels were 0.5 eV from measured ones on average; those tests had no larger supercell and no relaxation in the hybrid."}, "notes": ["An element's sites are numbered in the order in which the structure lists them.", "The remaining notes are on the crystal's structure and ground state.", "The gap in r²SCAN+rVV10 is typically 20 to 30% too narrow, by our tests."], "caution": "Some of these results are doubtful; see the notes after them.", "values": {"host_band_gap_eV": 1.83, "stable_charges": [2, 0], "further_charges_may_be_stable": true, "transition_levels": [{"charges": "+2/0", "above_valence_band_eV": 1.26, "below_conduction_band_eV": 0.58}]}, "structure": {"cell": {"a": 11.479, "b": 3.842, "c": 11.215}, "sites": [["Sb", "4c", 0.0289, 0.25, 0.1732], ["Sb", "4c", 0.3526, 0.25, 0.965], ["S", "4c", 0.0496, 0.25, 0.6223], ["S", "4c", 0.2045, 0.25, 0.3091], ["S", "4c", 0.376, 0.25, 0.5608]], "relaxed_in": "r²SCAN+rVV10", "starting_structure": "a calculated one from the Materials Project"}, "ground_state": {"method": "r²SCAN+rVV10", "program": "our DFT code", "energy_above_hull_meV_per_atom": 0, "magnetic_order": "none"}, "notes_on_the_results": {"notes": ["Charges from +2 to 0 were calculated, in a supercell of 60 atoms whose images lie 11.2 Å apart. There, at one mean-value k-point, away from Γ, VASP relaxed 28 defect structures with PBEsol, and then, with r²SCAN+rVV10, the best at each charge that the defect held. A relaxation stops, often at its first step in the second functional, once it is predicted to gain under 4 meV more in the first or 8 meV in the second, and that gain is counted. One that runs out of steps may have up to 50 meV left. The size correction (after Kumagai and Oba) uses a static permittivity of 11 to 123 by axis. Each of three sites of S had its own search through the charges. The numbers here are for the site S2, on which the defect costs least in r²SCAN+rVV10, to within 0.1 eV, in mid-gap.", "VASP then relaxed the perfect cell and four of the defect's structures in HSE06, on the same lattice but without dispersion forces. The perfect cell's atoms moved by up to 0.04 Å, which gained 0.25 eV, and the defect's structures were given the same moves beforehand. The valence-band top is the perfect cell's highest level, moved by r²SCAN's step from its k-point to the true top. The gap of 1.83 eV is HSE06's by our DFT code on r²SCAN's structure, plus the 0.01 eV by which relaxing widened it at the cell's k-point. These values leave out spin–orbit coupling, which narrows the ground state's gap by 0.05 eV.", "With r²SCAN+rVV10, VASP also relaxed the states that are stable or nearly so in a larger supercell, of 120 atoms whose images lie 16.0 Å apart, and corrected them likewise. That changed their energies by −0.05 eV at +2, −0.12 eV at +1 and 0.00 eV at 0. HSE06 wasn't run in that cell, and its energies at those charges are given the same changes.", "As the Fermi level rises through the gap, the defect's charge seems to go from +2 to 0. (+2/0) lies 1.26 eV above the valence-band top and 0.58 eV below the conduction-band bottom. It takes more than one electron at once (negative U), and there the charge +1 lies 0.19 eV higher.", "Counting from the valence-band top, the study from r²SCAN+rVV10's energies, in HSE06's gap of 1.82 eV on r²SCAN's structure, has (+2/0) at 1.15 eV.", "At a charge of +2, its 3 nearest Sb (at first 2.49 to 2.66 Å away) move by 0.2 to 0.7 Å outwards. At a charge of 0, its 3 nearest Sb (at first 2.49 to 2.66 Å away) move by up to 0.3 Å outwards and 0.6 Å inwards.", "The defect's own relaxation in HSE06 gained 0.04 eV at +2, 0.24 eV at +1 and 0.03 eV at 0.", "The following capture's numbers are only for information, and aren't settled, since one of its two states isn't counted as stable. At a charge of 0 the defect can capture a hole from the valence-band top, which frees 1.07 eV. The atoms then move, by 12.5 amu^½ Å in mass-weighted distance, and give 0.81 eV to phonons, so the emission peaks at 0.25 eV. Of that relaxation, 0.12 eV is the correction for the cell's size, mostly for the ions' polarisation beyond it. The motion and its forces are only those within the cell. By the forces that set off that motion, the phonons' mean energy is 10 meV, and so the Huang–Rhys factor is 78. That makes the band 0.22 eV wide at half its height in the cold, and 0.49 eV at 300 K. The two states' parabolas cross 0.02 eV up, which is the classical barrier to capture without light. Any error in HSE06's gap passes into these energies. This capture is at the level (+1/0), 1.07 eV above the valence-band top and 0.77 eV below the conduction-band bottom. That isn't among the levels above, since the state at a charge of +1 misses being stable by 0.19 eV where it comes nearest. In that state, with one unpaired electron and 66% of the atoms' spin on one Sb, its 3 nearest Sb (at first 2.49 to 2.66 Å away) move by up to 0.6 Å outwards and 0.3 Å inwards.", "No run was made at a negative charge, since the search stops where PBEsol shows no level of the defect's own for more electrons, so such a state isn't ruled out.", "The levels on the other sites are only for information, and are from r²SCAN+rVV10's energies in the first supercell, counted from HSE06's valence-band top. On S3 it costs 0.04 eV more in mid-gap, and has (+2/−2) at 1.18 eV. On S1 it costs 0.42 eV more in mid-gap, and has (+2/0) at 0.87 eV. Another site is within 0.1 eV of the cheapest somewhere in the gap, and its donor and acceptor levels may differ from the reported site's by over 0.25 eV, so the real crystal may have both sites' levels.", "The study in r²SCAN has these doubts, which the hybrid hasn't tested. With the Fermi level at the conduction-band bottom, Sb on S's site and a distant vacancy of Sb together cost 2.6 eV less, so there this vacancy may turn into such a pair. A separate search, for the crystal's doping limits, found this defect lower in the first supercell, with a formation energy at the valence-band top of 2.64 eV at a charge of −1 and 3.68 eV at −2, though perhaps on another site. So a stable charge or a level may be missing or wrong here.", "The remaining notes are on the crystal's structure and ground state.", "The crystal's relaxation began in space group Pmn2_1 with 20 atoms in the primitive cell, and ended within 0.03 Å of the higher symmetry of space group Pnma.", "Only estimates put some other structures of this formula higher, so one may still be lower. They rest partly on a stored DFT result in ABINIT's r²SCAN, shifted by a fit to the scale of our DFT code's r²SCAN+rVV10, and partly on a structure that a learned potential relaxed, and DFT didn't."]}, "run_times": {"this_property": ["Our DFT code, r²SCAN single point, 2 runs (20 atoms): 13 s (20 k-points) and 20 s (90 k-points) on 4 vCPUs (AMD EPYC).", "Our DFT code, r²SCAN single point with band energies (20 atoms, 20 k-points, bands at 59 k-points): 11 s on 16 vCPUs (AMD EPYC).", "Our DFT code, r²SCAN single point with band energies, 5 runs (20 atoms): from 13 s (20 k-points, bands at 4 k-points) to 18 s (48 k-points, bands at 4 k-points) on 4 vCPUs (AMD EPYC), summing to 80 s.", "Our DFT code, HSE06 single point with band energies (20 atoms, 32 k-points, bands at 2 k-points): 1.9 min on 32 vCPUs (AMD EPYC).", "Our DFT code, r²SCAN DFPT Γ-point phonons, permittivity and Born charges with their ground state (20 atoms, 32 k-points, 32-point k-mesh for the density and further k-points of its own for the field's response): 2.4 min on 16 vCPUs (AMD EPYC).", "Our DFT code, r²SCAN DFPT Γ-point phonons with their ground state (20 atoms, 126 k-points): 2.1 min on 16 vCPUs (AMD EPYC).", "pydefect, finite-size charge corrections, 40 runs: 2 to 5 s each on 4 vCPUs, summing to 1.8 min.", "Its runs, timed or not, include those on the perfect crystal, and the semilocal search for the defect's structures."]}}